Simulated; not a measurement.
{"formula": "PrHo3S6", "space_group": "P2_1/m", "property": "lattice thermal conductivity", "of": {"temperature_K": 600}, "method": {"name": "the phonons' Boltzmann equation with three-phonon, four-phonon and isotope scattering, and wave-like tunnelling between branches, on forces from r²SCAN", "program": "Our DFT code, phono3py 4.13 and FourPhonon 1.3, with our own scripts for the force constants", "known_error": "In our test of r²SCAN near 300 K on 44 crystals that are bonded in three dimensions, it lay typically 13% above single crystals' measured values and 50% above polycrystals', and one in ten was off by a factor of 2."}, "notes": ["The crystal is taken as perfectly ordered, and any mixing of its elements on one kind of site, as in a solid solution, would usually lower the conductivity, and greatly if their masses differ widely.", "The conductivity is a mean over directions, for the perfect lattice as it is at 0 K, whether or not that survives to this temperature.", "The force constants were fitted to the forces in 70 randomly displaced supercells, with Born charges found by perturbation theory in our DFT code with r²SCAN.", "The strongest bonds set the cubic forces' share, which says little of a loosely held atom.", "The carriers' medians are weighted by the heat that each mode carries, and that of the free path needn't be the product of the other two. These medians follow whichever modes still carry the heat, so more scattering can raise them.", "Branches are counted from the lowest at each wavevector.", "The phonons' mesh has 325 wavevectors, and a listed mode's share of the heat is that of all its equivalent wavevectors together. The modes nearest Γ also stand for the longer waves that the mesh misses, so their shares, and those of the lowest frequencies, depend on the mesh.", "Tunnelling between branches is in the conductivity, and is left out of the shares of the heat and of the medians.", "An element's sites are numbered in the order in which the structure lists them.", "Wavevectors q are in the reciprocal axes of the conventional cell.", "Our tests of these vibrations against measurement had no crystal with a partly filled 4f shell in the core.", "The remaining notes are on the crystal's structure and ground state.", "Pr and Ho are calculated as trivalent, with their 4f electrons held in the core, so those moments and levels are left out. Their PAW files are pslibrary's, regenerated with an added f projector that was set by agreement with VASP.", "The gap in r²SCAN is typically 20 to 30% too narrow, by our tests."], "structure": {"cell": {"a": 11.043, "b": 3.979, "c": 11.321, "beta": 108.8}, "sites": [["Pr", "2e", 0.0497, 0.25, 0.1954], ["Ho", "2e", 0.1615, 0.25, 0.5871], ["Ho", "2e", 0.4421, 0.25, 0.3328], ["Ho", "2e", 0.6797, 0.25, 0.0019], ["S", "2e", 0.1195, 0.25, 0.9635], ["S", "2e", 0.3943, 0.25, 0.558], ["S", "2e", 0.4778, 0.25, 0.1115], ["S", "2e", 0.7332, 0.25, 0.7715], ["S", "2e", 0.8024, 0.25, 0.2514], ["S", "2e", 0.918, 0.25, 0.5928]], "relaxed_in": "r²SCAN", "starting_structure": "a calculated one from the Materials Project"}, "values": {"conductivity_W_per_m_K": 1.8, "conductivity_by_axis_W_per_m_K": {"a": 1.4, "b": 2.2, "c": 1.8}, "principal_conductivities_W_per_m_K": [1.4, 1.9, 2.2], "isotopically_pure_conductivity_W_per_m_K": 1.8, "conductivity_in_100_nm_grains_W_per_m_K": 1.4, "conductivity_by_axis_within_one_100_nm_grain_W_per_m_K": {"a": 1.1, "b": 1.9, "c": 1.4}, "frequency_below_which_heat_is_carried_in_100_nm_grains_cm-1": {"50%": 54, "90%": 111}, "percent_of_heat_by_the_lowest_three_branches_in_100_nm_grains": 51, "lattice_thermal_diffusivity_mm2_per_s": 1.0, "isochoric_heat_capacity_MJ_per_m3_K": 1.73, "heat_carriers": {"median_free_path_nm": 19, "median_speed_km_per_s": 2.2, "median_lifetime_ps": 8.8, "percent_of_heat_capacity_that_carries_half_the_heat": 0.83}, "frequency_below_which_heat_is_carried_cm-1": {"50%": 43, "90%": 103}, "percent_of_heat_by_frequency_cm-1": {"0 to 20": 9, "20 to 40": 36, "40 to 60": 22, "60 to 80": 13, "80 to 100": 9, "100 to 120": 5, "120 to 140": 2, "over 140": 4}, "percent_of_heat_by_branch": {"1": 17, "2": 21, "3": 23, "4": 4, "5": 2, "6": 3, "7 to 60": 29}, "modes_that_carry_the_most_heat": [{"branch": 3, "at": "q = (0, 0, 1/5)", "equivalent_wavevectors": 2, "frequency_cm-1": 31, "speed_km_per_s": 4.9, "lifetime_ps": 32, "percent_of_heat": 4.6}, {"branch": 3, "at": "q = (0, 1/13, 0)", "equivalent_wavevectors": 2, "frequency_cm-1": 31, "speed_km_per_s": 4.6, "lifetime_ps": 24, "percent_of_heat": 3.5}, {"branch": 3, "at": "q = (1/5, 0, 0)", "equivalent_wavevectors": 2, "frequency_cm-1": 30, "speed_km_per_s": 4.5, "lifetime_ps": 21, "percent_of_heat": 2.7}, {"branch": 3, "at": "q = (0, 1/13, 1/5)", "equivalent_wavevectors": 4, "frequency_cm-1": 42, "speed_km_per_s": 4.4, "lifetime_ps": 12, "percent_of_heat": 2.6}, {"branch": 1, "at": "q = (0, 0, 1/5)", "equivalent_wavevectors": 2, "frequency_cm-1": 15, "speed_km_per_s": 2.5, "lifetime_ps": 52, "percent_of_heat": 2.0}, {"branch": 2, "at": "q = (0, 1/13, 1/5)", "equivalent_wavevectors": 4, "frequency_cm-1": 24, "speed_km_per_s": 2.6, "lifetime_ps": 26, "percent_of_heat": 2.0}, {"branch": 3, "at": "q = (1/5, 1/13, 0)", "equivalent_wavevectors": 4, "frequency_cm-1": 39, "speed_km_per_s": 4.1, "lifetime_ps": 10, "percent_of_heat": 1.9}, {"branch": 3, "at": "q = (1/5, 1/13, −1/5)", "equivalent_wavevectors": 4, "frequency_cm-1": 44, "speed_km_per_s": 4.2, "lifetime_ps": 9.9, "percent_of_heat": 1.9}], "heat_capacity_weighted_anharmonic_linewidth_percent_of_frequency": 3.7, "cubic_forces_at_classical_thermal_displacements_percent_of_harmonic": 24, "four_phonon_percent_of_heat_carrying_phonons_scattering": 8, "tunnelling_percent_of_conductivity": 14}, "ground_state": {"method": "r²SCAN", "program": "our DFT code", "energy_above_hull_meV_per_atom": 0, "magnetic_order_without_4f_moments": "none"}, "notes_on_the_results": {"notes": ["The direction of the lowest principal value lies along a.", "The conductivity would be 8% higher without four-phonon scattering, and 1% lower in the relaxation-time approximation.", "Our own correction for the longest sound waves, which phono3py's mesh samples poorly, gives 13% of the conductivity.", "The grains' walls are taken to scatter every phonon. The conductivity in grains includes 0.26 W/(m K) of tunnelling, which was calculated again with the walls' scattering added to the modes' widths. The values by axis within one grain include tunnelling.", "Tunnelling isn't calculated again for the mean values without four-phonon scattering and with one isotope of each element, but is held at 0.26 W/(m K).", "By the fitted force constants, the lowest optical mode at Γ is 43 cm⁻¹, moving the atoms mostly along b, with 79% of its kinetic energy on Ho (45% on Ho1 and 22% on Ho3) and 18% on S; and the lowest mode of the waves that double the cell, at q = (1/2, 0, 0), is 28 cm⁻¹, moving the atoms mostly along b, with 57% of its kinetic energy on Ho (51% on Ho1), 21% on S and 21% on Pr. Under 40 cm⁻¹ the fit can be off by tens of cm⁻¹, and can hide a weak instability. A mode can be low because its atoms are heavy, so these shares needn't show which atom is held most loosely.", "The 4f levels of Ho and Pr, which scatter phonons and hold heat in a real crystal, are left out.", "A separate calculation of its harmonic spectrum, by frozen waves, found no imaginary mode at its own wavevectors."]}, "run_times": {"this_property": ["Drawing of randomly displaced supercells: 2 s on 4 vCPUs (AMD EPYC).", "Our DFT code, r²SCAN single point, 74 runs: from 12 s (60 atoms, 4 k-points) to 64 s (100 atoms, 2×2×2 k-mesh) on 16 vCPUs, summing to 35 min.", "Our DFT code, r²SCAN DFPT permittivity and Born charges with their ground state (20 atoms, 48 k-points, 336-point k-mesh for the field's response in a reduced basis): 8.5 min on 16 vCPUs (AMD EPYC).", "phono3py and FourPhonon, phonon Boltzmann transport with three-phonon scattering and randomly sampled four-phonon processes, after a fit of force constants to given forces (20 atoms, 325 three-phonon q-points): 10 min on 16 vCPUs (AMD EPYC).", "Together these used 14 vCPU-hours."]}}